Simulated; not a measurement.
{"formula": "Cu2U3O8(CO3)2(OH)2·4H2O", "space_group": "P-1", "property": "band gap", "method": {"name": "HSE06, without phonons or spin–orbit coupling, but for the values that name the coupling", "program": "dft", "known_error": "In our tests on nine magnetic oxides of copper, HSE06's gap was always wider than the measured one, by 1.4 eV on average."}, "notes": ["The least direct gap is taken within one spin.", "Excitations within a partly filled d shell can absorb light far below this gap.", "That is with the moments along c, and is only an estimate, since a magnet's band edges may be other states in the two methods.", "Coordinates of k are in the reciprocal axes of the conventional cell.", "The remaining notes are on the crystal's structure and ground state.", "r²SCAN+rVV10 can choose the wrong magnetic order, or give one to a crystal that really has none."], "caution": "The crystal's structure or ground state is in some doubt; see the notes after the results.", "values": {"band_gap_eV": 3.88, "gap_type": "indirect", "valence_top_at": "zone-boundary point k = (0.5, 0, 0)", "conduction_bottom_at": "zone-boundary point k = (0, 0, 0.5)", "least_direct_gap_eV": 3.92, "least_direct_gap_at": "zone-boundary point k = (0.5, 0, 0)", "band_gap_with_spin_orbit_eV": 3.75, "sizes_of_the_largest_moments_within_atomic_spheres_μB": {"Cu": 0.78}}, "structure": {"cell": {"a": 6.905, "b": 7.709, "c": 7.724, "alpha": 89.93, "beta": 94.54, "gamma": 91.81}, "sites": [["Cu", "2i", 0.2641, 0.4939, 0.4967], ["U", "1a", 0, 0, 0], ["U", "2i", 0.4819, 0.8035, 0.862], ["H", "2i", 0.1658, 0.2211, 0.6685], ["H", "2i", 0.1841, 0.7728, 0.3199], ["H", "2i", 0.3247, 0.8218, 0.4871], ["H", "2i", 0.3672, 0.1848, 0.6013], ["H", "2i", 0.4721, 0.4599, 0.7583], ["C", "2i", 0.03, 0.3184, 0.2295], ["O", "2i", -0.0039, 0.8622, 0.1948], ["O", "2i", 0.0383, 0.4454, 0.3337], ["O", "2i", 0.1332, 0.7422, 0.8416], ["O", "2i", 0.1798, 0.239, 0.1859], ["O", "2i", 0.2503, 0.25, 0.5751], ["O", "2i", 0.2885, 0.7302, 0.4014], ["O", "2i", 0.3153, 0.9913, 0.0126], ["O", "2i", 0.4435, 0.9324, 0.6648], ["O", "2i", 0.4583, 0.5597, 0.68], ["O", "2i", 0.4833, 0.3268, 0.9456]], "relaxed_in": "r²SCAN+rVV10", "starting_structure": "a calculated one from the Materials Project"}, "ground_state": {"method": "r²SCAN+rVV10", "program": "dft", "energy_above_hull_meV_per_atom": 4, "band_gap_eV": 1.67, "band_gap_with_spin_orbit_eV": 1.54, "magnetic_order": "ferromagnetic", "kind_of_order_is_decided_in_this_method": false}, "notes_on_the_results": {"notes": ["Both edges belong to the majority spin.", "A uranyl group also absorbs light from about 2.5 eV (Skrodzki et al., 2018, Sci. Rep. 8, 11629), by an excitation within the group, which a band gap leaves out.", "The gap with spin–orbit coupling is HSE06's, less the 0.13 eV that the coupling takes from the gap in r²SCAN+rVV10 on this structure.", "The remaining notes are on the crystal's structure and ground state.", "The magnetic order is undecided, since the lowest states are too close to rank with confidence.", "The gap depends on the order: in r²SCAN+rVV10 and on the same k-points, another state, with opposed spins and no net moment, has a gap that is 0.08 eV wider."]}, "run_times": {"this_property": ["HSE06 single point with band energies (37 atoms, 3×3×3 k-mesh, bands at 8 k-points, spin-polarised): 19 min on 16 vCPUs (AMD EPYC)."]}}